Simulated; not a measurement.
{"formula": "C9H6N2OS2", "space_group": "P-1", "property": "band gap", "method": {"name": "HSE06, without phonons or spin–orbit coupling, but for the values that name the coupling", "program": "dft", "known_error": ""}, "notes": ["Coordinates of k are in the reciprocal axes of the conventional cell."], "values": {"band_gap_eV": 2.55, "gap_type": "indirect", "valence_top_at": "zone-boundary point k = (0, 0, 0.5)", "conduction_bottom_at": "zone-boundary point k = (0.5, 0.5, 0.5)", "least_direct_gap_eV": 2.63, "least_direct_gap_at": "zone-boundary point k = (0.5, 0.5, 0.5)", "band_gap_with_spin_orbit_eV": 2.55}, "structure": {"cell": {"a": 3.769, "b": 10.9, "c": 11.142, "alpha": 77.62, "beta": 88.92, "gamma": 83.59}, "sites": [["C", "2i", 0.0069, 0.3952, 0.2771], ["C", "2i", 0.0204, 0.1816, 0.3908], ["C", "2i", 0.0193, 0.6126, 0.1547], ["C", "2i", 0.1058, 0.266, 0.2853], ["C", "2i", 0.1004, 0.4865, 0.1707], ["C", "2i", 0.1422, 0.7006, 0.0467], ["C", "2i", 0.1592, 0.7718, 0.5156], ["C", "2i", 0.1721, 0.1588, 0.8468], ["C", "2i", 0.2493, 0.6416, 0.5319], ["H", "2i", 0.0839, 0.8963, 0.9834], ["H", "2i", 0.0951, 0.081, 0.3994], ["H", "2i", 0.2303, 0.8339, 0.4309], ["H", "2i", 0.2506, 0.2349, 0.2103], ["H", "2i", 0.2566, 0.4526, 0.0992], ["H", "2i", 0.3902, 0.6021, 0.4606], ["O", "2i", 0.3327, 0.6749, 0.964], ["N", "2i", 0.014, 0.8236, 0.0521], ["N", "2i", 0.1707, 0.5596, 0.6326], ["S", "2i", 0.219, 0.3037, 0.747], ["S", "2i", 0.3327, 0.0215, 0.8165]], "relaxed_in": "r²SCAN+rVV10", "starting_structure": "a measured one from the Crystallography Open Database"}, "ground_state": {"method": "r²SCAN+rVV10", "program": "dft", "energy_above_hull_meV_per_atom": 231, "band_gap_eV": 1.92, "magnetic_order": "none"}, "notes_on_the_results": {"notes": ["Spin–orbit coupling doesn't change the gap in r²SCAN on this structure, and so is taken not to change HSE06's.", "The remaining notes are on the crystal's structure and ground state.", "Its volume ends 6% smaller than in the measured structure from which it began. The calculation leaves out thermal and zero-point expansion."]}, "run_times": {"this_property": ["HSE06 single point with band energies (40 atoms, 24 k-points, bands at 7 k-points): 27 s on 32 vCPUs (AMD EPYC).", "r²SCAN single point, 2 runs (40 atoms): 8 s (24 k-points) and 15 s (96 k-points) on 16 vCPUs (AMD EPYC).", "r²SCAN single point with band energies, 3 runs (40 atoms, 24 k-points): from 12 s (bands at 45 k-points) to 20 s (bands at 109 k-points) on 16 vCPUs (AMD EPYC), summing to 47 s.", "r²SCAN+SOC single point with band energies (40 atoms, 24 k-points, with a search for the band edges over many further k-points): 22 s on 16 vCPUs (AMD EPYC).", "Together these used 39 vCPU-minutes.", "Of these, the runs added for a study of the band edges with spin–orbit coupling (methods run: r²SCAN, r²SCAN+SOC) used 25 vCPU-minutes.", "A calculation may also rest on runs that weren't added for it."]}}